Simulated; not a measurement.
{"formula": "MnSiO3", "space_group": "P2_1/c", "property": "a calculation that gave no result", "of": {"calculation": "a search for hops corrected by DFT", "settings": {"ion": "Mn", "by": "interstitial", "directions": 3}}, "method": {"name": "a search for hops corrected by DFT, for the crystal as relaxed in r²SCAN+U (U = 1.7 eV on Mn)", "program": "UPET 0.3.1, and the DFT code"}, "notes": ["The remaining notes are on the crystal's structure and ground state.", "The measured crystal that matches it was made under high pressure, and may be only metastable at normal pressure.", "In our tests on oxides of divalent Mn or Ni, the gap in r²SCAN with a U was mostly too narrow, by up to 1.8 eV.", "r²SCAN+U can choose the wrong magnetic order, or give one to a crystal that really has none."], "structure": {"cell": {"a": 9.616, "b": 9.234, "c": 5.318, "beta": 102.89}, "sites": [["Mn", "4e", 0.2481, 0.0122, 0.4797], ["Mn", "4e", 0.249, 0.649, 0.4836], ["Si", "4e", 0.0505, 0.1653, 0.8004], ["Si", "4e", 0.4552, 0.1628, 0.2414], ["O", "4e", 0.1013, 0.213, 0.1081], ["O", "4e", 0.1225, 0.6593, 0.77], ["O", "4e", 0.1297, 0.0182, 0.7548], ["O", "4e", 0.3722, 0.6615, 0.1945], ["O", "4e", 0.3801, 0.0071, 0.2187], ["O", "4e", 0.3968, 0.2404, 0.4792]], "relaxed_in": "r²SCAN+U (U = 1.7 eV on Mn)", "starting_structure": "a measured one from the Crystallography Open Database"}, "ground_state": {"method": "r²SCAN+U", "program": "dft", "energy_above_hull_meV_per_atom": 0, "magnetic_order": "antiferromagnetic"}, "notes_on_the_results": {"notes": ["No barrier is given for interstitial Mn in all three directions, since DFT moves the saddle's atoms so far from the learned potential's places that it may be another one. The search ran in the learned potential PET-OMat, in a supercell of 80 atoms that repeats every 9.9 Å, with the crystal's lattice held. The interstitial is made by adding Mn²⁺, against a uniform background charge. As the potential relaxes it in this supercell, without DFT, the interstitial can rest in several forms. Form A is a pair of Mn atoms 2.80 Å apart that share one Mn1 site. Form B, which is 1.95 eV higher, is a pair of Mn atoms 2.50 Å apart that share one Mn2 site. In r²SCAN+U, form A is the lowest, and form B is 1.99 eV higher. Energies are counted from the interstitial's lowest form, and the potential's values, in the same supercell, are in brackets. Those values, all of the potential's other figures below and the lengths of the hops come from structures that the potential relaxed and DFT didn't. The interstitial's hops calculated in r²SCAN+U are one from form A to form A, in which 3 atoms move together, by 3.46, 1.76 and 1.76 Å, with its saddle at 1.48 eV (1.47); one from form A to form A, in which 3 atoms move together, by 3.26, 1.11 and 1.11 Å, at 1.57 eV (1.56); one from form A to form B, in which 3 atoms move, but not in step, by 3.57, 1.76 and 1.12 Å, at 1.93 eV (2.33); one from form A to form B, in which 3 atoms move, but not in step, by 2.61, 1.76 and 1.12 Å, at 1.97 eV (2.03). The potential's own energies, on structures that it relaxed and DFT didn't, give 2.33 eV in this supercell. Taken as they stand, DFT's give a path in all three directions at 1.99 eV. That figure fails a check, so it may be far off, and doesn't count as a value. For such a defect a potential can be much farther from DFT than for a simple ion in a salt. In the supercell the potential has 1.56 eV for the saddle that limits its own easiest path, and on the same structures, with no atom moved, a second potential, MACE-MPA-0, has 1.47 eV."]}, "run_times": {"this_calculation": ["The learned potential PET-OMat, relaxations and nudged elastic bands for an interstitial's hops, then single points of the smaller cell in MACE-MPA-0 (81 atoms, at least 23 paths, minima and saddles relaxed again with 321 atoms): 3.7 h on 16 vCPUs (AMD EPYC).", "The learned potential PET-OMat, finite-difference Hessian to precondition DFT's steps, 6 runs (81 atoms): 61 to 80 s each on 4 vCPUs (AMD EPYC), summing to 7.1 min.", "r²SCAN+U single point, 26 runs (81 atoms, 1 k-point, spin-polarised, charged cell): 31 to 53 s each on 4 vCPUs (AMD EPYC), summing to 17 min.", "Together these used 61 vCPU-hours."]}}